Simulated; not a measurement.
{"formula": "MoFeB", "space_group": "Pnma", "property": "altermagnetism and spin splitting", "method": {"name": "r²SCAN", "program": "dft", "known_error": "Its classing of a given order agreed with a second analysis for all 137 antiferromagnets in our tests, so it is as sure as the calculated order and structure."}, "notes": ["The remaining notes are on the crystal's structure and ground state.", "r²SCAN puts the magnetic metals Cr, Fe and Co too low in energy beside many of their compounds, so one that has been made can seem unstable, most of all where that element is among its competing phases.", "r²SCAN can give a metal moments that are too large, or that the real one lacks, and can choose the wrong order."], "caution": "Some of these results are doubtful; see the notes after them.", "structure": {"cell": {"a": 5.832, "b": 3.123, "c": 6.916}, "sites": [["Mo", "4c", 0.0316, 0.25, 0.1676], ["Fe", "4c", 0.1401, 0.25, 0.5572], ["B", "4c", 0.264, 0.25, 0.8643]], "relaxed_in": "r²SCAN", "starting_structure": "a calculated one, made by putting other elements into a structure from the Materials Project or the Crystallography Open Database and relaxing it with the learned potential PET-OMat"}, "values": {"is_altermagnet": false, "largest_spin_moment_within_a_sphere_μB": 2.15, "best_other_order_less_best_altermagnet_meV_per_magnetic_atom": -1.3}, "ground_state": {"method": "r²SCAN", "program": "dft", "energy_above_hull_meV_per_atom": 44, "magnetic_order": "antiferromagnetic"}, "notes_on_the_results": {"notes": ["In the calculated order, spins are parallel out to 3.12 Å, and opposed in half of the Fe–Fe pairs at 3.95 Å and in half at 4.00 Å. The real crystal's pattern can be another.", "It isn't an altermagnet, since a translation takes one spin's atoms to the other's, which makes the two spins' bands the same at every k-point. Of the orders that were searched, the best altermagnet lies within 4 meV per Fe of it, which is too close to rank.", "The remaining notes are on the crystal's structure and ground state.", "In its magnetic order, a distortion strains the crystal by up to 0.4% and shifts atoms by up to 0.02 Å, which is averaged out in the structure that is given."]}}